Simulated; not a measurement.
{"material": "Ruddlesden–Popper Sr₅Ti₄O₁₃, as a (001) film at −0.5% biaxial strain", "wanted": "its permittivity, soft modes and gap, as a capacitor's dielectric", "series": ["Ruddlesden–Popper Sr₅Ti₄O₁₃, as a (001) film under biaxial strain: the strain changes", "Ruddlesden–Popper Srₙ₊₁TiₙO₃ₙ₊₁, as a (001) film at −0.5% biaxial strain: n changes"], "method": "Plane-wave PAW DFT in VASP 6.6.1 (a patched build, r10), at 0 K and without spin, in a neutral periodic cell, Sr₁₀Ti₈O₂₆. It has a cutoff of 600 eV, mostly the GW potentials, a correction for Pulay stress, and 16 k-points, moved a quarter of a step off Γ. The learned potential PET-MAD searched for distortions from 33 shaken starts, and PBEsol relaxed its lowest 2 minima and went on from the lowest. Each functional relaxed the atoms and the lattice itself, and went on downhill wherever a vibration at Γ was unstable, alone or with a strain, whose stiffness was taken from the learned potential. So only distortions with this cell's period were tried. The film is a bulk cell with no surfaces, which can stretch and shear out of its plane. Its strain is counted from the stress-free cell's lattice in the same functional, made tetragonal at its own volume, and is positive in tension. Force constants are by central differences: along all 129 directions in PBEsol, and along the soft and polar ones (26 in r²SCAN+rVV10 and 28 in the LDA) in the others, with PBEsol's between the rest. Optical permittivities and Born charges are by perturbation theory, which VASP doesn't have for meta-GGAs. So each permittivity that is labelled r²SCAN+rVV10 has that functional's structure and forces, but PBEsol's optical part and Born charges on that structure. For fields of 1 MV/cm, the atoms are relaxed at fixed strain under the field's forces on their zero-field Born charges, with the symmetry that the field leaves. Gaps are on a finer mesh through Γ. A hybrid's is for the r²SCAN+rVV10 structure, as PBEsol's gap there plus the hybrid's change from it on a coarse mesh. The dielectric-dependent hybrid is PBE0 with its share of exact exchange set to 1 over PBEsol's mean optical permittivity there.", "definitions": "Permittivities are relative and at fixed strain, for one domain with classical ions at 0 K, and have no part from moving walls, hopping defects or carriers. a, b and c are the conventional axes of the ideal Ruddlesden–Popper structure, as this cell deforms them. Where it shears them, values along a, b and c are along the three perpendicular directions that lie nearest to them. A mean is a third of the trace. A numerical range is for every force constant being 0.1 eV/Å² stiffer or softer, and a permittivity is given as over a value where a direction that carries a dipole is too flat to resolve. The permittivity between two fields is the change in electric displacement over the change in field, each applied to the relaxed cell. An axis's soft mode is the lowest transverse vibration that gives at least a tenth of the ions' permittivity along it, or else the one that gives most. Where several give about a tenth, a slight change in the forces can change which that is. Even with no strain, a film's plane can split equal vibrations, and so their share. A negative frequency is an imaginary one. A polar distortion is one that allows a polarisation which the ions on their ideal sites wouldn't, and may be only a dopant's off-centring. Shifts are from the nearest ideal sites, less the anions' mean shift. Their polarisation has no part from the electrons, and includes that of the atoms that move around a dopant or vacancy, which isn't ferroelectricity. Space groups hold within 0.012 Å, and coordinations are Hoppe's effective ones. A cell's framework is the bonds of the cations on Ti's sites, up to 1.3 times each one's mean length. The cell counts as its phase while it keeps most of the ideal framework's bonds, gains few others, and keeps roughly its shape, so it may be tilted, distorted, or rebuilt around a dopant.", "known_errors": ["Against measurements, where the first method is judged by marks that were set beforehand. In these checks alone, a cell with any polar distortion counts as having a 1/ε of 0, since none of the measured crystals is ferroelectric.", "1/ε of titanates and KTaO₃ at room temperature, in r²SCAN+rVV10, PBEsol and the LDA: 5 values are off by a mean 46%, 61% and 32%, or with signs −43%, −61% and −12% (mark 20%). That misses. Scored again afterwards, with each polar cell's own permittivity: 5 values are off by a mean 36%, 42% and 32%, or with signs −33%, −41% and −12%.", "1/ε of rutile, titanates and BaZrO₃ under 50 K, in r²SCAN+rVV10, PBEsol and the LDA: 6 values are off by a mean 32%, 49% and 31%, or with signs −27%, −49% and −2.7% (mark 20%). That misses.", "1/ε between undoped oxides or their axes, in r²SCAN+rVV10, PBEsol and the LDA: 20 changes are off by 23%, 24% and 26% of their mean size (mark 50%); the sign is right in 20, 20 and 20 of 20 (mark 80%). That passes. Scored again afterwards, with each polar cell's own permittivity: 20 changes are off by 24%, 26% and 26% of their mean size; the sign is right in 20, 19 and 20 of 20.", "Whether a crystal, alloy or strained film is ferroelectric when cold, in r²SCAN+rVV10, PBEsol and the LDA: it's right in 17, 15 and 17 of 19 (mark 80%). That passes.", "Anatase's soft mode under strain, with no measurement on strained rutile, in r²SCAN+rVV10, PBEsol and the LDA: 3 changes are off by 113%, 121% and 62% of their mean size (mark 50%); the sign is right in 3, 3 and 3 of 3 (mark 100%). That misses.", "SrTiO₃'s permittivity between ±1 MV/cm at room temperature, from a fit that is probably extrapolated, and which of two directions in rutile a field lowers more, in r²SCAN+rVV10, PBEsol and the LDA: 1 value is off by 39%, 54% and 17%, or with signs 39%, 54% and 17% (mark 30%); the sign is right in 1, 1 and 1 of 1 (mark 100%). That misses.", "Undoped oxides' soft modes at room temperature, in r²SCAN+rVV10, PBEsol and the LDA: 11 values are off by a mean 17%, 27% and 15%, or with signs −14%, −27% and −9% (mark 15%). That misses.", "Lattice constants from rutile to RuO₂, IrO₂ and SnO₂, in r²SCAN+rVV10, PBEsol and the LDA: 6 changes are off by 10%, 17% and 16% of their mean size (mark 20%); the sign is right in 6, 6 and 6 of 6 (mark 100%). That passes.", "Undoped oxides' lattice constants at room temperature, in r²SCAN+rVV10, PBEsol and the LDA: 12 values are off by a mean 0.2%, 0.3% and 1.2%, or with signs −0.2%, −0.3% and −1.2% (mark 0.5%). That passes.", "Undoped oxides' optical permittivity, which for the first method is PBEsol's on its structure, in r²SCAN+rVV10, PBEsol and the LDA: 7 values are off by a mean 15%, 16% and 15%, or with signs 15%, 16% and 15% (mark 10%). That misses.", "Undoped oxides' gaps, mostly optical ones, in HSE06, the dielectric-dependent hybrid, r²SCAN+rVV10, PBEsol and the LDA: 18 values are off by a mean 8%, 6%, 29%, 42% and 40%, or with signs −2.6%, 3.0%, −29%, −42% and −40% (mark 10%); 11 changes are off by 38%, 20%, 38%, 48% and 43% of their mean size (mark 50%); the sign is right in 10, 11, 10, 9 and 10 of 11 (mark 80%). That passes.", "A ferroelectric cell's permittivity is that of one frozen domain. So a dopant or strain that makes it more polar can lower it here, and yet raise it at room temperature, by bringing the Curie point nearer. No such permittivity has a check against measurements.", "A finer k-mesh moved a soft mode's force constant by up to 0.1 eV/Å² in rutile, anatase and SrTiO₃, which is about 3% of a permittivity of 100, and 30% of one of 1,000. Equivalent axes can differ by as much. Four cases were repeated whole on finer meshes, which moved their gaps by under 1%.", "In the first 63 repeats in Quantum ESPRESSO, with other potentials, PBEsol's 1/ε differed by a median 3%. Soft crystals differed more: KTaO₃'s permittivity was about 330 here and 2,500 there, and BaO's 109 and 75.", "The learned potential slightly favours polar forms. Of the first 135 cells that were searched again from another seed, two ended lower, by 1 and 4 meV per formula unit. "], "static_permittivity_normal_to_the_film": {"r²SCAN+rVV10": 52.2, "PBEsol": 55.8, "LDA": 47.5}, "static_permittivity_along_a_b_c": {"r²SCAN+rVV10": [223, 223, 52.2], "PBEsol": [441, 441, 55.8], "LDA": [163, 163, 47.5]}, "mean_static_permittivity": {"r²SCAN+rVV10": 166, "PBEsol": 313, "LDA": 125}, "principal_static_permittivities": {"r²SCAN+rVV10": [52.2, 219, 228], "PBEsol": [55.8, 400, 482], "LDA": [47.5, 158, 168]}, "optical_permittivity_along_a_b_c": {"PBEsol on the r²SCAN+rVV10 structure": [5.89, 5.89, 5.65], "PBEsol": [5.88, 5.88, 5.66], "LDA": [5.9, 5.9, 5.68]}, "normal to the film": {"static_permittivity's_numerical_range": {"r²SCAN+rVV10": [51.1, 53.3], "PBEsol": [54.6, 57.2], "LDA": [46.6, 48.4]}, "permittivity_between_fields_of_±1_MV_per_cm": {"r²SCAN+rVV10": 51.8, "PBEsol": 55.2, "LDA": 47.3}, "polarisation_gained_in_each_field_uC_per_cm2": {"r²SCAN+rVV10": [4.5, 4.5], "PBEsol": [4.8, 4.8], "LDA": [4.1, 4.1]}, "energy_stored_in_each_field_J_per_cm3": {"r²SCAN+rVV10": [2.24, 2.24], "PBEsol": [2.38, 2.38], "LDA": [2.04, 2.04]}}, "soft_mode_along_a_b_c_per_cm": {"r²SCAN+rVV10": [68, 68, 178], "PBEsol": [51, 51, 173], "LDA": [92, 92, 185]}, "its_share_of_the_ions'_permittivity": {"r²SCAN+rVV10": [0.12, 0.12, 0.16], "PBEsol": [0.37, 0.37, 0.27], "LDA": [0.1, 0.1, 0.19]}, "the_cell's_lowest_and_highest_optical_vibration_per_cm": {"PBEsol": [46, 825]}, "gap_eV": {"r²SCAN+rVV10": 2.28, "PBEsol": 1.87, "LDA": 1.88, "HSE06": 3.41, "dielectric-dependent hybrid": 3.43}, "dielectric-dependent_hybrid's_share_of_exact_exchange": 0.172, "space_group": {"r²SCAN+rVV10": "Ccce", "PBEsol": "Ccce", "LDA": "Ccce"}, "a_b_c_A": {"r²SCAN+rVV10": [3.873, 3.873, 36.016], "PBEsol": [3.866, 3.866, 35.953], "LDA": [3.829, 3.829, 35.646]}, "angles_deg": {"r²SCAN+rVV10": [90.0, 90.0, 90.0], "PBEsol": [90.0, 90.0, 90.0], "LDA": [90.0, 90.0, 90.0]}, "volume_per_formula_unit_A3": {"r²SCAN+rVV10": 270.17, "PBEsol": 268.73, "LDA": 261.25}, "mean_polar_shift_of_Ti_along_a_b_c_A": {"r²SCAN+rVV10": [0.0, 0.0, 0.0], "PBEsol": [0.0, 0.0, 0.0], "LDA": [0.0, 0.0, 0.0]}, "mean_angle_at_the_anions_that_join_octahedra_deg": {"r²SCAN+rVV10": 175.9, "PBEsol": 174.6, "LDA": 173.8}, "as_a_film": {"normal_along_a_b_c": [0.0, 0.0, 1.0], "mean_stress_in_the_plane_GPa": {"r²SCAN+rVV10": -1.6, "PBEsol": -1.5, "LDA": -1.7}, "energy_over_the_stress-free_cell_meV_per_formula_unit": {"r²SCAN+rVV10": 13.7, "PBEsol": 12.6, "LDA": 13.2}}, "what_explains_them_in_r²SCAN+rVV10": {"by_element": {"Sr": {"mean_bond_A": 2.704, "shortest_bond_A": 2.478, "coordination": 10.5, "largest_shift_A": 0.02, "mean_PBEsol_born_charge_along_a_b_c_e": [2.48, 2.48, 2.66]}, "Ti": {"mean_bond_A": 1.947, "shortest_bond_A": 1.937, "coordination": 6.0, "largest_shift_A": 0.05, "mean_PBEsol_born_charge_along_a_b_c_e": [7.22, 7.22, 6.34]}, "O": {"largest_shift_A": 0.15, "mean_PBEsol_born_charge_along_a_b_c_e": [-3.18, -3.18, -2.97]}}, "framework's_bonds": {"ideal": 48, "lost": 0, "new": 0}, "valence_edge": {"over_the_mean_potential_at_the_oxygen_cores_eV": 122.12, "elements'_shares": {"O": 0.98}}, "conduction_edge": {"over_the_mean_potential_at_the_oxygen_cores_eV": 124.41, "elements'_shares": {"Ti": 0.95}}}, "changes": {"from": "Ruddlesden–Popper Sr₅Ti₄O₁₃, as a (001) film at 0% biaxial strain", "1000 over the static permittivity normal to the film": {"r²SCAN+rVV10": -1.4, "PBEsol": -1.6, "LDA": -1.5, "methods_agree_on_the_sign": "yes"}, "1000 over the mean static permittivity": {"r²SCAN+rVV10": 3.5, "PBEsol": 2.4, "LDA": 3.2, "methods_agree_on_the_sign": "yes"}, "the permittivity between fields of ±1 MV/cm normal to the film": {"r²SCAN+rVV10": 3.6, "PBEsol": 4.3, "LDA": 3.2, "methods_agree_on_the_sign": "yes"}, "the gap, in eV": {"r²SCAN+rVV10": 0.03, "PBEsol": 0.03, "LDA": 0.04, "HSE06": 0.03, "dielectric-dependent hybrid": 0.04, "methods_agree_on_the_sign": "yes"}}, "a_further_search": "A search three times as long as the first, from another seed, ended no more than 0.5 meV per formula unit lower in PBEsol.", "r²SCAN+rVV10_structure": {"cell_A": [[3.873, 3.873, 0.0], [3.873, -3.873, 0.0], [-1.937, -1.937, -18.008]], "fractional_positions": {"Sr": "0.2130 0.5000 0.4260; 0.1081 0.5000 0.2163; 0.0000 0.5000 0.0000; 0.7130 0.0000 0.4260; 0.2870 0.0000 0.5740; 0.6081 0.0000 0.2163; 0.3919 0.0000 0.7837; 0.5000 0.0000 0.0000; 0.7870 0.5000 0.5740; 0.8919 0.5000 0.7837", "Ti": "0.3360 0.5000 0.6720; 0.4455 0.5000 0.8910; 0.1640 0.0000 0.3280; 0.8360 0.0000 0.6720; 0.0545 0.0000 0.1090; 0.9455 0.0000 0.8910; 0.6640 0.5000 0.3280; 0.5545 0.5000 0.1090", "O": "0.0899 0.2470 0.6739; 0.0840 0.7470 0.6739; 0.1764 0.2692 0.8912; 0.2148 0.7692 0.8912; 0.2818 0.5000 0.5636; 0.3913 0.5000 0.7826; 0.4101 0.2530 0.3261; 0.5899 0.2530 0.6739; 0.3236 0.2308 0.1088; 0.6764 0.2308 0.8912; 0.2182 0.0000 0.4364; 0.7818 0.0000 0.5636; 0.1087 0.0000 0.2174; 0.8913 0.0000 0.7826; 0.0000 0.0000 0.0000; 0.4160 0.7530 0.3261; 0.5840 0.7530 0.6739; 0.2852 0.7308 0.1088; 0.7148 0.7308 0.8912; 0.9160 0.7470 0.3261; 0.9101 0.2470 0.3261; 0.7852 0.7692 0.1088; 0.8236 0.2692 0.1088; 0.7182 0.5000 0.4364; 0.6087 0.5000 0.2174; 0.5000 0.5000 0.0000"}}, "run_times": ["a search with the learned potential PET-MAD, 3 runs (44 atoms): 235 to 307 s each on 16 vCPUs (AMD EPYC).", "PBEsol relaxation in VASP, 12 runs (44 atoms): 771 to 1,420 s each on 32 vCPUs (AMD EPYC, Intel Xeon).", "PBEsol forces on displaced atoms in VASP, 20 runs (44 atoms): 682 to 4,051 s each on 32 vCPUs (AMD EPYC, Intel Xeon).", "r²SCAN+rVV10 relaxation in VASP, 3 runs (44 atoms): 2,578 to 5,275 s each on 32 vCPUs (AMD EPYC).", "PBEsol permittivity and Born charges by perturbation theory in VASP, 3 runs (44 atoms): 4,642 to 7,466 s each on 32 vCPUs (AMD EPYC, Intel Xeon).", "r²SCAN+rVV10 forces on displaced atoms in VASP, 21 runs (44 atoms): 844 to 2,172 s each on 32 vCPUs (AMD EPYC, Intel Xeon).", "r²SCAN+rVV10 relaxation under constant forces in VASP, 2 runs (44 atoms): 2,653 to 2,851 s each on 32 vCPUs (AMD EPYC, Intel Xeon).", "r²SCAN+rVV10 levels on a fine mesh in VASP (44 atoms): 836 s on 32 vCPUs (AMD EPYC).", "PBEsol relaxation under constant forces in VASP (44 atoms): 1,058 s on 32 vCPUs (AMD EPYC).", "PBEsol levels on a fine mesh in VASP, 3 runs (44 atoms): 337 to 553 s each on 32 vCPUs (AMD EPYC, Intel Xeon).", "LDA relaxation in VASP, 2 runs (44 atoms): 873 to 962 s each on 32 vCPUs (AMD EPYC, Intel Xeon).", "LDA forces on displaced atoms in VASP, 7 runs (44 atoms): 1,032 to 2,112 s each on 32 vCPUs (AMD EPYC, Intel Xeon).", "LDA permittivity and Born charges by perturbation theory in VASP (44 atoms): 3,527 s on 32 vCPUs (AMD EPYC).", "LDA relaxation under constant forces in VASP (44 atoms): 1,021 s on 32 vCPUs (AMD EPYC).", "LDA levels on a fine mesh in VASP (44 atoms): 425 s on 32 vCPUs (AMD EPYC).", "HSE06 single point in VASP, 2 runs (44 atoms): 2,619 to 2,701 s each on 32 vCPUs (AMD EPYC).", "dielectric-dependent hybrid single point in VASP (44 atoms): 2,247 s on 32 vCPUs (Intel Xeon)."]}